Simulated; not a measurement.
{"formula": "Ta4AlC2S", "space_group": "P-6m2", "property": "optical response and colour of a metal", "method": {"name": "r²SCAN", "program": "dft", "known_error": "In our tests on 21 metals, its reflectance near 633 nm missed the measured one by 4 percentage points in the median, but by 19 to 28 in copper, TiN and AuAl₂, and in an earlier test by 38 in VN."}, "notes": ["The spectrum is that of independent particles, without local fields or spin–orbit coupling. The free electrons' damping isn't calculated, but taken as 0.1 eV. The transitions between bands are smeared by 0.1 eV, and their lifetimes, which would smooth peaks and dips, are left out.", "A reflectance is a flat surface's at normal incidence, and the colour is that of its mirror reflection in daylight. They and ε are means over polarisations. The film is free-standing and has that mean ε, and the sunlight is AM1.5G. The sphere is far smaller than the wavelength, and a value for a range is a mean over photon energy.", "The lowest plasmon is taken as the first energy at which ε₁ rises through zero with an ε₂ under 2, or under 5 if that zero is sharp. The strongest peak of energy loss can lie far higher. Over 8 eV ε₁ often grazes zero, so the plasmon can be many eV wide, and another zero could have counted. Its energy hasn't been tested against measurement."], "structure": {"cell": {"a": 3.182, "c": 12.731}, "sites": [["Ta", "2g", 0, 0, 0.3577], ["Ta", "2h", "1/3", "2/3", 0.173], ["Al", "1a", 0, 0, 0], ["C", "2i", "2/3", "1/3", 0.2645], ["S", "1d", "1/3", "2/3", 0.5]], "relaxed_in": "r²SCAN", "starting_structure": "a calculated one from the Open Quantum Materials Database"}, "values": {"unscreened_plasma_energy_of_free_electrons_eV": 4.79, "least_unscreened_plasma_energy_over_polarisations_eV": 1.99, "polarisation_of_plasmon_and_onset": "across c", "lowest_plasmon_eV": 22.5, "interband_onset_eV": null, "reflectance_percent": {"450 nm": 44, "550 nm": 50, "633 nm": 57, "650 nm": 57}, "permittivity_at_633_nm": {"ε1": -2.9, "ε2": 20}, "interband_ε2": {"0.5 eV": 77, "0.75 eV": 53, "1 eV": 47, "1.25 eV": 34, "1.5 eV": 26, "2 eV": 19, "3 eV": 15, "5 eV": 10}, "plasmonic_quality_−ε1/ε2_at_633_nm": 0.15, "colour_CIELAB": {"L*": 77, "a*": 6, "b*": 8, "C*": 10}, "sunlight_absorbed_by_an_opaque_piece_percent": 40, "daylight_through_a_10_nm_film_percent": 30, "width_of_hyperbolic_range_eV": 0.11, "absorption_of_a_small_sphere_in_water_um2_per_um3": {"400 to 700 nm": 16, "700 to 1350 nm": 4.8}, "mean_interband_ε2_from_800_to_2500_nm": 46}, "ground_state": {"method": "r²SCAN", "program": "dft", "energy_above_hull_meV_per_atom": 124, "magnetic_order": "none"}, "notes_on_the_results": {"notes": ["The free electrons' plasma energy is 4.79 eV (5.7 across c and 2.0 along c). The plasmon is given for light polarised across c, where the crystal conducts best. That polarisation's ε₁ first rises through zero at 2.29 eV, but with an ε₂ of 10 that is too damped to count as a plasmon. The lowest zero that is sharp, or has little loss, is the plasmon at 22.50 eV.", "Up to 8 eV, the mean ε₂ of the transitions between bands has a local peak of 74 at 0.6 eV. For light polarised across c, the ε₂ of the transitions between bands is already over 1 at 0.3 eV, the lowest energy that is looked at, so no onset is given. A clear window, in which it stays under 1 just above the plasmon, is looked for only where the plasmon lies under 5 eV.", "At 633 nm, by axis, ε is −5.1 + 16i across c and 1.5 + 28i along c.", "The absorption of a small sphere of it in water has no strong, clear peak between 0.5 and 5 eV, but rises to 43 μm² per μm³ by 5 eV. The sphere's plasmon needs ε₁ near −3.5 and a small ε₂.", "From 0.3 eV, the lowest energy that is looked at, to 0.41 eV the crystal is hyperbolic: ε₁ is negative for one polarisation and positive for another, and in both larger in size than ε₂. The loss matters least at 0.32 eV, where ε is −225 + 121i across c and 89 + 57i along c. Its upper end is set by the positive ε₁, and just beyond it ε is 95 + 101i along c."]}, "run_times": {"this_property": ["r²SCAN single point with independent-particle optics (8 atoms, 784 k-points, 92 bands, k·p interpolation between the k-points): 66 s on 4 vCPUs (AMD EPYC)."]}}